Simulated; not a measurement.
{"formula": "Sr3Si2P4", "space_group": "C2/c", "property": "Seebeck coefficient against doping and temperature", "of": {"carriers": "electrons"}, "method": {"name": "Boltzmann equation at a constant relaxation time, on HSE06's bands with spin–orbit coupling, as our own script fitted them to its levels and r²SCAN's", "program": "The DFT code and BoltzTraP2 26.3.1", "known_error": "In our only tests with gaps over 1 eV in r²SCAN, on three oxides and TiCoSb, whose gaps reach 2.2 eV, it fell short of all 14 measured coefficients, typically by a third. Our checks add no k-points between the lines that a note describes, so a value can occasionally be off by several times what they show, above all where many bands cross near an edge, as in a supercell."}, "notes": ["Each mass is that of one parabolic band with as many electrons and the same conductivity or Seebeck coefficient.", "The values without an axis are for grains of all orientations side by side. In so low a symmetry the axes are the conductivity's principal ones, which are found anew at each doping and temperature.", "While one sign of carrier conducts, the coefficient depends on how the relaxation time changes with energy, and not on its length. The second set of values has scattering in proportion to the density of states, which in doped crystals missed measurements by more, nearly always falling short, and sometimes had the wrong sign.", "The highest power factor is sought among the dopings of 10¹⁷ to 10²¹ per cm³ that give the coefficient the carriers' own sign, and leave the Fermi level within 0.5 eV of the gap.", "Doping only moves the Fermi level in the static crystal's bands, which is crude at 10²¹ per cm³. Phonon drag and polarons are left out, and whether the crystal can be so doped or so heated isn't calculated.", "The remaining notes are on the crystal's structure and ground state.", "The gap in r²SCAN+rVV10 is typically 20 to 30% too narrow, by our tests."], "values": {"net_doping_per_cm3": [1e+18, 1e+19, 1e+20, 1e+21], "seebeck_coefficient_microvolt_per_K": {"300 K": [null, null, -87, -36], "600 K": [-534, -339, -171, -64], "900 K": [-610, -413, -230, -87]}, "seebeck_coefficient_with_scattering_by_density_of_states_microvolt_per_K": {"300 K": [null, null, -39, -12], "600 K": [-460, null, null, -24], "900 K": [-516, -320, -135, -40]}, "seebeck_coefficient_by_axis_microvolt_per_K": {"best conducting": {"300 K": [null, null, -84, -23], "600 K": [-527, -332, -160, -46], "900 K": [-594, -397, -212, -67]}, "second": {"300 K": [null, null, -86, -45], "600 K": [-534, -339, -171, -76], "900 K": [-613, -416, -236, -101]}, "third": {"300 K": [null, null, -116, -49], "600 K": [-598, -405, -246, -82], "900 K": [-686, -489, -296, -103]}}, "conductivity_over_relaxation_time_1e18_per_ohm_m_s": {"300 K": [null, null, 6.6, 49], "600 K": [0.066, 0.65, 6.2, 46], "900 K": [0.059, 0.59, 5.7, 43]}, "conductivity_over_relaxation_time_by_axis_1e18_per_ohm_m_s": {"best conducting": {"300 K": [null, null, 12, 66], "600 K": [0.11, 1.1, 10, 61], "900 K": [0.096, 0.96, 8.9, 55]}, "second": {"300 K": [null, null, 7.2, 58], "600 K": [0.071, 0.71, 6.7, 56], "900 K": [0.064, 0.64, 6.2, 53]}, "third": {"300 K": [null, null, 1.1, 22], "600 K": [0.013, 0.14, 1.6, 22], "900 K": [0.017, 0.17, 1.9, 21]}}, "undoped_seebeck_coefficient_microvolt_per_K": {"900 K": -580}, "undoped_seebeck_coefficient_with_scattering_by_density_of_states_microvolt_per_K": {"900 K": -835}, "undoped_seebeck_coefficient_by_axis_microvolt_per_K": {"best conducting": {"900 K": -819}, "second": {"900 K": -412}, "third": {"900 K": -223}}, "undoped_conductivity_over_relaxation_time_1e18_per_ohm_m_s": {"900 K": 0.00064}, "undoped_conductivity_over_relaxation_time_by_axis_1e18_per_ohm_m_s": {"best conducting": {"900 K": 0.0009}, "second": {"900 K": 0.00076}, "third": {"900 K": 0.00025}}, "undoped_carriers_of_each_sign_per_cm3": {"900 K": 8500000000000000.0}, "fermi_level_above_the_conduction_band_bottom_eV": {"300 K": [-0.06, 0.01, 0.12, 0.37], "600 K": [-0.18, -0.06, 0.09, 0.36], "900 K": [-0.34, -0.16, 0.05, 0.34]}, "conductivity_mass_in_electron_masses": {"300 K": [null, null, 0.43, 0.58], "600 K": [0.43, 0.43, 0.45, 0.61], "900 K": [0.47, 0.48, 0.5, 0.66]}, "seebeck_mass_in_electron_masses": {"300 K": [null, null, 0.66, 1.2], "600 K": [0.69, 0.7, 0.8, 1.1], "900 K": [0.82, 0.83, 0.89, 1.0]}, "highest_power_factor_over_relaxation_time_1e10_W_per_m_K2_s": {"300 K": null, "600 K": 25, "900 K": 41}, "doping_at_that_power_factor_per_cm3": {"300 K": null, "600 K": 4e+20, "900 K": 4e+20}, "seebeck_coefficient_at_that_power_factor_microvolt_per_K": {"300 K": null, "600 K": -102, "900 K": -137}, "with_a_coefficient_of_at_least_100_microvolt_per_K": {"highest_power_factor_over_relaxation_time_1e10_W_per_m_K2_s": {"300 K": null}, "doping_at_that_power_factor_per_cm3": {"300 K": null}, "seebeck_coefficient_at_that_power_factor_microvolt_per_K": {"300 K": null}}, "gap_of_these_bands_eV": 1.56}, "structure": {"cell": {"a": 9.009, "b": 16.35, "c": 7.184, "beta": 122.34}, "sites": [["Sr", "4e", 0, 0.0575, 0.25], ["Sr", "4e", 0, 0.5646, 0.25], ["Sr", "4e", 0, 0.8118, 0.25], ["Si", "8f", 0.1542, 0.32, 0.3462], ["P", "8f", 0.2451, 0.4307, 0.2546], ["P", "8f", 0.2467, 0.1973, 0.2867]], "relaxed_in": "r²SCAN+rVV10", "starting_structure": "a guess, made by putting other elements into another crystal's structure, and relaxing or resizing it with learned potentials"}, "ground_state": {"method": "r²SCAN+rVV10", "program": "dft", "energy_above_hull_meV_per_atom": 0, "magnetic_order": "none"}, "notes_on_the_results": {"notes": ["The bands are r²SCAN's, corrected by a fit to HSE06's own levels at 36 k-points. Near the edges the fit misses a point that is left out of it by about 2 meV, on average.", "The bands have a gap of 1.56 eV, against a gap of 1.19 eV in r²SCAN with spin–orbit coupling.", "Within 0.3 eV of their bottom, the conduction bands have minima at Γ (one valley) and at a point near k = (0.15, 0.98, −0.5) (2 valleys, 0.19 eV higher). Here k is in the reciprocal axes of the conventional cell. Valleys with a barrier of under 15 meV between them count as one. Where two bands cross, the interpolation can make the crossing look like a valley.", "The sums count the calculated bands' states within 1.2 eV of the band edges, with BoltzTraP2's limit on the Fermi function's argument (fd._FD_XMAX) set to 60. For the second set, our script finds the mean squared velocity at each energy in bins of 0.005 meV, on up to eight randomly shifted k-meshes.", "BoltzTraP2 interpolated the bands from 897 k-points that symmetry leaves distinct, and misses further points near the edges by about 2 meV. The crystal's lattice planes lie up to 8.2 Å apart, so each k-point near a band edge was put on a line of 12 across the zone, at right angles to those planes. As a check, the sums were repeated with lines of half as many, and with a Fourier series that is smoother from one line to the next, each time with other random shifts. That changes the given tables of Seebeck coefficients and conductivities by 5% or less, with a coefficient's size taken as at least 86 μV/K and at most 500. Any that it changes by over 5%, or doesn't give, is null, as is an axis's coefficient wherever its conductivity is. So is any mass or power factor that rests on one, or itself changes by over 10%, or whose best doping isn't settled.", "The undoped values hang on the gap, and the coefficient above all on the assumption that electrons and holes have the same relaxation time. At 900 K they hold only for a perfect crystal, since a real one's defects can outnumber so few carriers. At 300 and 600 K so few carriers cross the gap that they aren't given."]}, "run_times": {"this_property": ["r²SCAN single point (18 atoms, 24 k-points): 10 s on 4 vCPUs (AMD EPYC).", "r²SCAN single point (18 atoms, 90 k-points): 12 s on 16 vCPUs (AMD EPYC).", "r²SCAN single point with band energies, 2 runs (18 atoms, 24 k-points): 9 s (bands at 20 k-points) and 10 s (bands at 45 k-points) on 16 vCPUs (AMD EPYC).", "r²SCAN single point with band energies (18 atoms, 24 k-points, bands at 15 k-points): 19 s on 4 vCPUs (AMD EPYC).", "r²SCAN+SOC single point with band energies, 7 runs (18 atoms, 24 k-points): from 11 s (bands at 6 k-points) to 68 s (bands at 91 k-points) on 16 vCPUs (AMD EPYC), summing to 4.9 min.", "Gaussian-process model of a hybrid's correction to the bands, 3 runs: 2 s each on 4 vCPUs (Intel Xeon), summing to 6 s.", "HSE06+SOC single point with band energies, 2 runs (18 atoms, 12 k-points, light settings): 2.0 min (bands at 12 k-points) and 2.9 min (bands at 18 k-points) on 16 vCPUs.", "r²SCAN+SOC single point with band energies, 5 runs (18 atoms, 24 k-points): from 97 s to 7.1 min (both of those: bands at 118 k-points) on 16 vCPUs (Intel Xeon), summing to 16 min.", "BoltzTraP2, band interpolation and Boltzmann transport, 3 runs (18 atoms, 12 bands): from 20 s to 21 s (both of those: 897 irreducible k-points) on 4 vCPUs (AMD EPYC), summing to 62 s.", "BoltzTraP2, band interpolation and search for valleys (18 atoms, 12 bands, 314 irreducible k-points): 4 s on 4 vCPUs (AMD EPYC).", "Together these used 7.1 vCPU-hours."]}}